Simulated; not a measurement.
{"reaction": "ZnCl(NHiPr) → ZnHCl + HN=CMe2", "what": "β-Hydride elimination from NHiPr in chloro(isopropylamido)zinc, in the gas", "ligands": {"NHiPr": "isopropylamido"}, "about": "Each species is calculated as one uncharged molecule in vacuum, in its lowest form found, whatever its form in a real solid, liquid or vapour. Molecules are chosen to fill series, and some have never been made.", "series": ["β-Hydride elimination from X in ZnClX, in the gas"], "method": {"program": "The DFT code, in Gaussian basis sets, with all electrons and scalar relativity (X2C).", "structures": "Shapes, conformers and spins were searched with the learned potential OrbMol-v2. The lowest few of each spin were then relaxed in PBE0-D3(BJ), which also gave the harmonic vibrations. That used x2c-TZVPPall on C and H, and the energies' basis on other atoms.", "energies": "Single points on those structures, each with a search for lower electronic states, in x2c-TZVPPall (quadruple zeta from K on) with added diffuse functions, and with no counterpoise correction. Open shells are unrestricted, and so is a singlet where that lowers it. Each species has the spin that is lowest in ωB97M-V, which is the main method. ωB97M(2) is a double hybrid.", "CCSD(T)": "On restricted Hartree–Fock orbitals, in x2c-TZVPPall, plus MP2's change on going to x2c-QZVPPall with added diffuse functions. Hf to Hg instead have cc-pwCVTZ-PP and cc-pwCVQZ-PP, with core potentials. The valence is correlated, with any shells just under it, and the rest is frozen. It isn't extrapolated to a complete basis.", "thermal_terms": "An ideal gas at 1 bar, of rigid rotors with PBE0-D3(BJ)'s unscaled harmonic vibrations. The entropy of modes under about 100 cm⁻¹ is damped by Grimme's formula. Only one conformer counts, so entropies and free energies of floppy molecules are rough. All the methods share these terms, and the spin–orbit shift.", "charges_and_bond_orders": "Intrinsic charges and spin populations come from the DFT code's own form of intrinsic atomic orbitals, and bond orders are Wiberg–Mayer indices in similar orbitals.", "spin_orbit_coupling": "Only degenerate radicals' first-order lowering is counted, from their PBE0 orbitals, or for a free atom from the DFT code's built-in PBE atom."}, "check_against_measurements": "This kind of step is unchecked, as the check had no such case. On 16 measured enthalpies of reductive elimination (of H2, CH4, SiH4 or a halogen, mostly from groups 13 and 14), ωB97M-V is off by a mean of 11 kJ/mol (3.7%), and passes the marks that were set beforehand.", "check_of_the_search": "Of 139 random reactions that were searched again, with 2.5 times the effort and other random starts, 0 of 263 species and 2 of 32 saddles came out over 4 kJ/mol lower. The largest fall in a barrier was 41 kJ/mol (13%). The reaction enthalpies moved by a mean of 0.1 kJ/mol (0.04%). That leaves out 1 whose repeat hadn't ended.", "products_less_reactants": {"enthalpy_at_298_K_kJ_per_mol": {"ωB97M-V": 78.4, "PBE0-D3(BJ)": 88.7, "r²SCAN-D4": 83.1, "ωB97M(2)": 87.0, "CCSD(T)": 94.5}, "agreement": "The 5 values agree on its sign. They span 16 kJ/mol, or 21% of ωB97M-V's.", "its_parts_kJ_per_mol": {"ωB97M-V electronic energy": 94.0, "spin–orbit shift": 0.0, "PBE0-D3(BJ) zero-point energy": -17.4, "heating to 298 K": 1.8}, "PBE0-D3(BJ)_entropy_at_298_K_J_per_mol_K": 152, "ωB97M-V_Gibbs_energy_at_1_bar_kJ_per_mol": {"298 K": 33, "500 K": 1, "700 K": -32}, "D3(BJ)_dispersion's_part_of_PBE0's_value_kJ_per_mol": 9.7}, "barrier": {"path": "One step, in the reactant's spin, in which a hydrogen moves from the ligand's β carbon to the centre, through a four-membered ring. No other mechanism was searched, and one may be faster.", "search": "It's the lowest found in 16 tries with the learned potential OrbMol-v2, refined in PBE0-D3(BJ). Only the potential's own saddle, which lies close by, was followed downhill to both sides.", "check_against_measurements": "This reaction counts as unchecked, as the check had too few cases like it. A check on 9 measured activation energies (of β-hydride elimination from alkyls of B, Al and Ga, and of the decay of SiH4, Si2H6 and GeH4) missed its marks, as only 5 gave a saddle in PBE0. With ωB97M-V added for such saddles, 9 of the same cases give one, and ωB97M-V is off by a mean of 10 kJ/mol (6.3%), and most on Si2H6, whose saddle lies under its products. Its changes between like molecules are 83% off, and too few are clear for a verdict.", "from_the_separate_reactants_to_the_saddle_without_tunnelling": {"enthalpy_at_298_K_kJ_per_mol": {"ωB97M-V": 161.8, "PBE0-D3(BJ)": 158.8, "r²SCAN-D4": 149.1, "ωB97M(2)": 164.6, "CCSD(T)": 159.1}, "agreement": "The 5 values agree on its sign. They span 16 kJ/mol, or 10% of ωB97M-V's.", "its_parts_kJ_per_mol": {"ωB97M-V electronic energy": 178.0, "spin–orbit shift": 0.0, "PBE0-D3(BJ) zero-point energy": -15.2, "heating to 298 K": -1.1}, "PBE0-D3(BJ)_entropy_at_298_K_J_per_mol_K": -9, "ωB97M-V_Gibbs_energy_at_1_bar_kJ_per_mol": {"298 K": 165, "500 K": 166, "700 K": 167}, "D3(BJ)_dispersion's_part_of_PBE0's_value_kJ_per_mol": -0.8}, "saddle_in_PBE0-D3(BJ)": {"imaginary_wavenumber_cm⁻¹": 738, "breaking": [{"bond": "C–H", "length_Å": 1.649, "order": 0.4}, {"bond": "Zn–N", "length_Å": 1.984, "order": 0.21}], "forming": [{"bond": "Zn–H", "length_Å": 1.682, "order": 0.18}], "moving_hydrogen's_intrinsic_charge_e": -0.39, "centre's_intrinsic_charge_e": 1.42, "atoms_Å": "Zn 0.000 0.000 0.000; Cl -1.221 1.526 -0.766; C 2.172 -2.539 -0.031; C 1.199 -1.721 0.766; C 1.631 -1.411 2.173; N -0.141 -1.889 0.593; H 3.190 -2.160 0.054; H 2.146 -3.557 0.373; H 1.892 -2.582 -1.083; H 1.654 -0.246 0.187; H 1.635 -2.359 2.722; H 2.627 -0.973 2.208; H 0.918 -0.752 2.667; H -0.332 -2.463 -0.223"}}, "rates": {"method": "Transition-state theory for this one path, with no tunnelling or recrossing. It's capped where the step or its reverse would outrun the collisions of hard spheres 5 Å across. It's the forward rate alone, in the high-pressure limit, so a small molecule at a reactor's pressure can be far slower, and a surface far faster. The rates aren't checked against measurements, and an error of 10 kJ/mol changes one 8-fold at 300 °C. The methods share their entropies, whose error can be tenfold too, and isn't in the spread.", "200 °C": {"log10_of_the_rate_per_s": {"ωB97M-V": -5.3, "PBE0-D3(BJ)": -5.0, "r²SCAN-D4": -3.9, "ωB97M(2)": -5.6, "CCSD(T)": -5.0}, "spread_across_methods_in_powers_of_ten": 1.7, "in_ωB97M-V": {"set_by": "the saddle", "ΔH_kJ_per_mol": 162, "log10_of_the_prefactor_of_exp(−ΔH/RT)_per_s": 12.5}}, "300 °C": {"log10_of_the_rate_per_s": {"ωB97M-V": -2.1, "PBE0-D3(BJ)": -1.8, "r²SCAN-D4": -0.9, "ωB97M(2)": -2.3, "CCSD(T)": -1.8}, "spread_across_methods_in_powers_of_ten": 1.4, "in_ωB97M-V": {"set_by": "the saddle", "ΔH_kJ_per_mol": 161, "log10_of_the_prefactor_of_exp(−ΔH/RT)_per_s": 12.7}}, "400 °C": {"log10_of_the_rate_per_s": {"ωB97M-V": 0.2, "PBE0-D3(BJ)": 0.4, "r²SCAN-D4": 1.2, "ωB97M(2)": 0.0, "CCSD(T)": 0.4}, "spread_across_methods_in_powers_of_ten": 1.2, "in_ωB97M-V": {"set_by": "the saddle", "ΔH_kJ_per_mol": 161, "log10_of_the_prefactor_of_exp(−ΔH/RT)_per_s": 12.7}}}, "species": [{"species": "ZnCl(NHiPr)", "name": "chloro(isopropylamido)zinc", "formula": "C3H8ClNZn", "spin": "singlet", "starts_relaxed": {"by the learned potential": 32, "by DFT, until clearly higher": 2}, "in_PBE0-D3(BJ)": {"bonds_to_the_centre": [{"ligand": "Cl", "count": 1, "distances_Å": {"Zn–Cl": 2.077}, "bond_order": 0.48, "relaxed_force_constant_N_per_m": 257, "ligand's_intrinsic_charge_e": -0.69}, {"ligand": "NHiPr", "count": 1, "distances_Å": {"Zn–N": 1.8}, "bond_order": 0.58, "relaxed_force_constant_N_per_m": 299, "ligand's_intrinsic_charge_e": -0.63}], "angles_degrees": {"Cl–Zn–N": [176]}, "centre's_charge_e": {"intrinsic": 1.32, "Bader": 1.07}, "dipole_moment_D": 2.7, "highest_filled_level_eV": -6.62, "orbital_gap_eV": 5.81, "zero_point_energy_kJ_per_mol": 291.8, "entropy_at_298_K_J_per_mol_K": 389, "strongest_harmonic_infrared_bands_[cm⁻¹,km/mol]": [[474, 53], [1210, 47], [1298, 52], [3008, 39], [3111, 73]], "atoms_Å": "Zn 0.000 0.000 0.000; Cl -1.093 -1.604 0.738; C 1.841 1.412 -2.839; C 0.775 1.974 -1.908; C -0.615 1.693 -2.446; N 0.881 1.470 -0.551; H 1.781 1.862 -3.833; H 1.721 0.330 -2.941; H 2.841 1.603 -2.444; H 0.900 3.066 -1.874; H -1.380 2.118 -1.792; H -0.749 2.110 -3.445; H -0.784 0.611 -2.524; H 1.798 1.625 -0.160"}}, {"species": "ZnHCl", "name": "chlorohydridozinc", "formula": "HClZn", "spin": "singlet", "starts_relaxed": {"by the learned potential": 8, "by DFT, until clearly higher": 3}, "in_PBE0-D3(BJ)": {"bonds_to_the_centre": [{"ligand": "H", "count": 1, "distances_Å": {"Zn–H": 1.502}, "bond_order": 0.66, "relaxed_force_constant_N_per_m": 242, "ligand's_intrinsic_charge_e": -0.43}, {"ligand": "Cl", "count": 1, "distances_Å": {"Zn–Cl": 2.084}, "bond_order": 0.4, "relaxed_force_constant_N_per_m": 253, "ligand's_intrinsic_charge_e": -0.72}], "angles_degrees": {"Cl–Zn–H": [180]}, "centre's_charge_e": {"intrinsic": 1.16, "Bader": 0.89}, "dipole_moment_D": 1.76, "highest_filled_level_eV": -8.93, "orbital_gap_eV": 8.27, "zero_point_energy_kJ_per_mol": 20.2, "entropy_at_298_K_J_per_mol_K": 244, "strongest_harmonic_infrared_bands_[cm⁻¹,km/mol]": [[431, 35], [457, 128], [2034, 70]], "atoms_Å": "Zn 0.000 0.000 0.000; H 1.409 -0.118 0.508; Cl -1.954 0.163 -0.706"}}, {"species": "HN=CMe2", "name": "2-propanimine", "formula": "C3H7N", "smiles": "CC(C)=N", "spin": "singlet"}], "run_times": ["search over shapes, conformers and spins, with the learned potential OrbMol-v2, 3 runs (3 to 14 atoms): 12 to 42 s each on 4 vCPUs (AMD EPYC).", "PBE0-D3(BJ) relaxations and vibrations, in the DFT code (14 atoms): 180 s on 8 vCPUs (AMD EPYC).", "single points in four functionals, with PBE0's charges and bond orders, in the DFT code, 2 runs (14 atoms): 89 to 106 s each on 8 vCPUs (AMD EPYC, Intel Xeon).", "PBE0-D3(BJ) relaxations and vibrations, in the DFT code, 2 runs (3 to 11 atoms): 34 to 54 s each on 4 vCPUs (AMD EPYC).", "single points in four functionals, with PBE0's charges and bond orders, in the DFT code, 2 runs (3 to 11 atoms): 26 to 56 s each on 4 vCPUs (AMD EPYC).", "CCSD(T) in a triple-zeta basis, and MP2 in a quadruple-zeta one, in the DFT code, 2 runs (14 atoms): 144 to 157 s each on 16 vCPUs (AMD EPYC).", "CCSD(T) in a triple-zeta basis, and MP2 in a quadruple-zeta one, in the DFT code (3 atoms): 8 s on 4 vCPUs (AMD EPYC).", "CCSD(T) in a triple-zeta basis, and MP2 in a quadruple-zeta one, in the DFT code (11 atoms): 25 s on 8 vCPUs (AMD EPYC).", "search for the saddle point, with the learned potential OrbMol-v2 (14 atoms): 135 s on 4 vCPUs (AMD EPYC).", "PBE0-D3(BJ) saddle search and vibrations, in the DFT code (14 atoms): 96 s on 8 vCPUs (AMD EPYC)."]}